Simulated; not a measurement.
{"formula": "NiAlCr4S8", "space_group": "F-43m", "property": "band gap", "method": {"name": "HSE06, without phonons or spin–orbit coupling", "program": "dft", "known_error": "In our tests on 44 magnetic insulators of 3d metals, HSE06 missed the measured gap, mostly an edge of absorption, by 0.7 eV on average, and was usually too wide."}, "notes": ["Whether the gap is direct is judged in the zone of the magnetic cell, which is twice as large as the crystal's primitive cell and folds its bands.", "HSE06 can open a false gap in a magnetic chalcogenide, pnictide or intermetallic compound of V, Cr, Fe, Co or Ni that is really a metal, or make a real gap far too wide: in one of our tests three times the measured one.", "The remaining notes are on the crystal's structure and ground state.", "r²SCAN's large moments can open a gap in a chalcogenide or pnictide of Fe, Co or Ni that is really a metal, as FeSe is, though a real gap may also be over twice as wide.", "r²SCAN can choose the wrong magnetic order, or give one to a crystal that really has none."], "caution": "The crystal's structure or ground state is in some doubt; see the notes after the results.", "values": {"band_gap_eV": 1.76, "gap_type": "indirect", "least_direct_gap_eV": 1.85}, "structure": {"cell": {"a": 9.886}, "sites": [["Ni", "4a", 0, 0, 0], ["Al", "4c", 0.25, 0.25, 0.25], ["Cr", "16e", 0.6303, 0.6303, 0.6303], ["S", "16e", 0.3828, 0.3828, 0.3828], ["S", "16e", 0.8699, 0.8699, 0.8699]], "relaxed_in": "r²SCAN", "starting_structure": "a guess, made by putting other elements into another crystal's structure, and relaxing or resizing it with learned potentials"}, "ground_state": {"method": "r²SCAN", "program": "dft", "energy_above_hull_meV_per_atom": 0, "band_gap_eV": 0.77, "magnetic_order": "antiferromagnetic"}, "notes_on_the_results": {"notes": ["The remaining notes are on the crystal's structure and ground state.", "In its magnetic order, a distortion strains the crystal by up to 1.9% and shifts atoms by up to 0.08 Å, which is averaged out in the structure that is given."]}, "run_times": {"this_property": ["HSE06 single point with band energies (28 atoms, 3×3×3 k-mesh, bands at 9 k-points, spin-polarised): 2.2 min on 16 vCPUs (AMD EPYC)."]}}